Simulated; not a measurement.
{"formula": "Y5PTe5", "space_group": "C2/m", "property": "orbital make-up of the electronic states", "method": {"name": "r²SCAN+rVV10, with Löwdin's projections of the states", "program": "our DFT code", "known_error": "In our tests on 61 crystals, our DFT code and VASP agreed within 0.05 eV on a centre and 1 point on a share nine times in ten, but another choice of orbitals often changes a share by 10 to 60% of itself, and typically moves a centre by 0.1 eV, or by 0.3 for an early metal's d and 0.7 for a metal's p."}, "notes": ["Our DFT code projects the states on free atoms' orbitals, made orthogonal by Löwdin's method, and our own script averages over energy, so counts and shares are approximate.", "A shell's centre is the mean energy of the middle 80% of its filled states, over all its element's atoms, and its marks are the means around their 10% and 90% points. Its count includes its share of the bonds, so a formally empty shell has one too.", "Energies are from the Fermi level, and states are counted down to −17 eV. A shell may have gaps between its marks, so its centre is a mean and needn't be a level. Weight in a distant band can pull a mark far out, and the centre too.", "Densities of states are of both spins, and are converged to about 5%, except beside narrow peaks and in dips. Those at the Fermi level are averaged over about 0.1 eV, so beside a steep edge they take in its tail.", "The rest of the states lies in shells that aren't named, such as most elements' outer s, or in no orbital, as between the atoms. Most metals' empty p shells aren't projected on, so their neighbours' counts and shares take in part of that weight.", "The d shell of Y is wide enough to take in part of the neighbours' states, so its weight in the filled states and at the Fermi level can be too high.", "These states are calculated without spin–orbit coupling, which would split Te 5p."], "values": {"filled_shells": {"Y 4d": {"electrons_per_atom": 2.1, "centre_eV": null, "lower_mark_eV": null, "upper_mark_eV": -0.5}, "P 3p": {"electrons_per_atom": 4.0, "centre_eV": -3.36, "lower_mark_eV": -4.7, "upper_mark_eV": -2.6}, "Te 5s": {"electrons_per_atom": 1.7, "centre_eV": -12.07, "lower_mark_eV": -12.5, "upper_mark_eV": -11.3}, "Te 5p": {"electrons_per_atom": 4.6, "centre_eV": -3.67, "lower_mark_eV": -5.0, "upper_mark_eV": -2.2}}, "states_at_the_fermi_level_per_eV_per_atom": 0.35, "mean_states_per_eV_per_atom_in_ranges_from_the_fermi_level": {"−1.5 to 0 eV": 0.12, "−0.3 to 0 eV": 0.3, "0 to 0.3 eV": 0.39, "0 to 1.5 eV": 0.52}, "shares_at_the_fermi_level_percent": {"Y 4d": 84, "Te 5p": 9, "P 3p": 1, "the rest": 5}, "states_at_the_fermi_level_per_eV_per_atom_of_its_element": {"Y 4d": 0.66, "P 3p": 0.053, "Te 5s": 0.002, "Te 5p": 0.069}}, "structure": {"cell": {"a": 13.502, "b": 6.052, "c": 8.5, "beta": 108.79}, "sites": [["Y", "2a", 0, 0, 0], ["Y", "4i", 0.3449, 0, 0.1562], ["Y", "4i", 0.3465, 0, 0.6872], ["P", "2b", 0, 0.5, 0], ["Te", "2d", 0, 0.5, 0.5], ["Te", "4i", 0.1627, 0, 0.8221], ["Te", "4i", 0.1714, 0, 0.3367]], "relaxed_in": "r²SCAN+rVV10", "starting_structure": "a calculated one from the Alexandria database"}, "ground_state": {"method": "r²SCAN+rVV10", "program": "our DFT code", "energy_above_hull_meV_per_atom": 30, "magnetic_order": "none"}, "notes_on_the_results": {"notes": ["Part of Y 4d lies far down, among the s bands, which pull its lower mark down to −9.4 eV, and can pull its centre too, which comes out at −3.59 eV, so neither is given as a value.", "Within 1.5 eV of the Fermi level the density of states, per eV and atom and averaged over about 0.1 eV, is highest (0.92) at +1.40 eV. Unaveraged, it is under 0.002, as in a gap or a very light band, from about −1.48 to −0.98 eV."]}, "run_times": {"this_property": ["Our DFT code, r²SCAN+rVV10 single point with density of states (11 atoms, 245 k-points, 1,152-point k-mesh for the density of states): 1.9 min on 16 vCPUs (Intel Xeon)."]}}